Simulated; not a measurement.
{"formula": "PdSnAs", "space_group": "F-43m", "property": "orbital make-up of the electronic states", "method": {"name": "r²SCAN, with Löwdin's projections of the states", "program": "our DFT code", "known_error": "In our tests on 61 crystals, our DFT code and VASP agreed within 0.05 eV on a centre and 1 point on a share nine times in ten, but another choice of orbitals often changes a share by 10 to 60% of itself, and typically moves a centre by 0.1 eV, or by 0.3 for an early metal's d and 0.7 for a metal's p."}, "notes": ["Our DFT code projects the states on free atoms' orbitals, made orthogonal by Löwdin's method, and our own script averages over energy, so counts and shares are approximate.", "A shell's centre is the mean energy of the middle 80% of its filled states, over all its element's atoms, and its marks are the means around their 10% and 90% points. Its count includes its share of the bonds, so a formally empty shell has one too.", "Energies are from the Fermi level, and states are counted down to −12 eV, or −17 for Sn 5s, Sn 5p, As 4s and As 4p. A shell may have gaps between its marks, so its centre is a mean and needn't be a level. Weight in a distant band can pull a mark far out, and the centre too.", "Densities of states are of both spins, and are converged to about 5%, except beside narrow peaks and in dips. Those at the Fermi level are averaged over about 0.1 eV, so beside a steep edge they take in its tail.", "The rest of the states lies in shells that aren't named, such as most elements' outer s, or in no orbital, as between the atoms. Most metals' empty p shells aren't projected on, so their neighbours' counts and shares take in part of that weight.", "These states are calculated without spin–orbit coupling, which would split Sn 5p."], "structure": {"cell": {"a": 6.313}, "sites": [["Pd", "4a", 0, 0, 0], ["Sn", "4c", 0.25, 0.25, 0.25], ["As", "4d", 0.75, 0.75, 0.75]], "relaxed_in": "r²SCAN", "starting_structure": "a calculated one from the Alexandria database"}, "values": {"filled_shells": {"Pd 4d": {"electrons_per_atom": 9.2, "centre_eV": -3.63, "lower_mark_eV": -5.4, "upper_mark_eV": -2.0}, "Sn 5s": {"electrons_per_atom": 1.6, "centre_eV": -7.02, "lower_mark_eV": -9.4, "upper_mark_eV": -1.3}, "Sn 5p": {"electrons_per_atom": 2.2, "centre_eV": -3.61, "lower_mark_eV": null, "upper_mark_eV": -0.6}, "As 4s": {"electrons_per_atom": 1.8, "centre_eV": -10.71, "lower_mark_eV": -12.2, "upper_mark_eV": -3.2}, "As 4p": {"electrons_per_atom": 3.4, "centre_eV": -3.44, "lower_mark_eV": -6.9, "upper_mark_eV": -0.6}}, "states_at_the_fermi_level_per_eV_per_atom": 0.58, "mean_states_per_eV_per_atom_in_ranges_from_the_fermi_level": {"−1.5 to 0 eV": 0.48, "−0.3 to 0 eV": 0.63, "0 to 0.3 eV": 0.53, "0 to 1.5 eV": 0.32}, "shares_at_the_fermi_level_percent": {"As 4p": 36, "Sn 5p": 26, "Pd 4d": 17, "Sn 5s": 10, "As 4s": 7, "the rest": 4}, "states_at_the_fermi_level_per_eV_per_atom_of_its_element": {"Pd 4d": 0.29, "Sn 5s": 0.18, "Sn 5p": 0.45, "As 4s": 0.12, "As 4p": 0.64}}, "ground_state": {"method": "r²SCAN", "program": "our DFT code", "energy_above_hull_meV_per_atom": 150, "magnetic_order": "none"}, "notes_on_the_results": {"notes": ["Part of Sn 5p lies far down, among the s bands, which pull its lower mark down to −9.0 eV, so that isn't given as a value.", "Within 1.5 eV of the Fermi level the density of states, per eV and atom and averaged over about 0.1 eV, is highest (0.63) at −0.20 eV. Within 1.5 eV of the Fermi level it is lowest (0.068) at +0.95 eV.", "The remaining notes are on the crystal's structure and ground state.", "Another structure of this formula, one from Alexandria in space group P2_1/c, lies 137 meV per atom below the crystal."]}, "run_times": {"this_property": ["Our DFT code, r²SCAN single point with density of states (3 atoms, 10×10×10 k-mesh, 18×18×18 k-mesh for the density of states): 29 s on 4 vCPUs (Intel Xeon)."]}}